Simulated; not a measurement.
{"formula": "Co7NiP4", "space_group": "Pm", "property": "a calculation that gave no result", "of": {"calculation": "a fit to the energies of spin orders", "settings": {"transition": "Néel"}}, "method": {"name": "a fit to the energies of spin orders, for the crystal as relaxed in r²SCAN", "program": "The DFT code for the ground state"}, "notes": ["The remaining notes are on the crystal's structure and ground state.", "r²SCAN puts the magnetic metals Cr, Fe and Co too low in energy beside many of their compounds, so one that has been made can seem unstable, most of all where that element is among its competing phases.", "r²SCAN's large moments can open a gap in a chalcogenide or pnictide of Fe, Co or Ni that is really a metal, as FeSe is, though a real gap may also be over twice as wide.", "r²SCAN can choose the wrong magnetic order, or give one to a crystal that really has none."], "structure": {"cell": {"a": 5.741, "b": 3.438, "c": 6.462, "beta": 89.64}, "sites": [["Co", "1a", 0, 0, 0], ["Co", "1a", 0.0895, 0, 0.5974], ["Co", "1a", 0.4726, 0, 0.8326], ["Co", "1a", 0.5927, 0, 0.2294], ["Co", "1b", 0.3165, 0.5, 0.0995], ["Co", "1b", 0.4143, 0.5, 0.4984], ["Co", "1b", 0.8048, 0.5, 0.7304], ["Ni", "1b", 0.92, 0.5, 0.3238], ["P", "1a", 0.2128, 0, 0.2894], ["P", "1a", 0.7093, 0, 0.5417], ["P", "1b", 0.1842, 0.5, 0.7882], ["P", "1b", 0.6957, 0.5, 0.0413]], "relaxed_in": "r²SCAN", "starting_structure": "a calculated one from the Materials Project"}, "ground_state": {"method": "r²SCAN", "program": "dft", "energy_above_hull_meV_per_atom": 40, "magnetic_order": "antiferromagnetic"}, "notes_on_the_results": {"notes": ["The calculation in r²SCAN gave no ordering temperature. The couplings were to be fitted to the energies of collinear orders. 13 runs were made, in cells of up to 24 atoms, of which 12 are left out, for moments that changed their sizes or directions. The k-meshes have 144 points. That leaves too few to fix the couplings, so there are no values. Spins that turn over or change size with their order don't follow a Heisenberg model.", "The remaining notes are on the crystal's structure and ground state.", "Against the structure on which the magnetic orders were first compared, the lowest one's relaxation shifts atoms by up to 0.09 Å."]}, "run_times": {"this_calculation": ["r²SCAN single point, 13 runs (spin-polarised): from 14 s (12 atoms, 288 k-points) to 71 s (24 atoms, 144 k-points) on 16 vCPUs (AMD EPYC), summing to 6.2 min."]}}